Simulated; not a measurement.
{"material": "amorphous SiO₂/largely crystalline HfO₂ with an oxide layer of 50% Ca and 50% Nb, at 3.6×10¹⁴ cations/cm²", "family": "thinner and thicker dipole layers between amorphous silica and largely crystalline hafnia", "design": {"dopant": "Ca", "codopant": "Nb", "share": 50, "cations": 4}, "added_cations_1e14_per_cm2": {"Ca": 1.81, "Nb": 1.81}, "method": "Learned potentials made this structure. NEP89 quenched the two films, and PET-MAD relaxed them, and then, with every mass set to 25 u, melted the middle of the stack at 5000 K, held it at 3200 K for 4.5 ps, cooled it to 1400 K in 9 ps and then to 100 K, and relaxed it. r²SCAN at 500 eV (PAW, Γ point, dipole correction) then relaxed it for up to 12 steps, towards 0.12 eV/Å. Atoms tagged 0 stayed where the potentials put them, and those tagged 2 moved as one body. The undoped stacks' and crystalline oxides' values were calculated beforehand in the DFT code, with the same PAW files. A threshold shift is the vacuum step of a blank, which is the same stack with a layer of HfO₂, less this stack's. The blank's layer has as many cations as this one. What HSE06 adds to the blank is taken from a blank with eight. No cell was tested for whether bonds still join the silica to the hafnia.", "check_against_measurements": "At this dose the method failed its check. With La, Al and Y, mean shifts from the blank were 0.165 V off, where predicting no shift gives 0.166, though the three came out in the measured order. From the stack with no layer, which wasn't the check's zero, they were 0.05 V off. The measured values were interpolated or scaled from other doses, and the other elements and quantities are unchecked at this one. No measured shift was compared for Ca. No measured shift was compared for Nb.", "limits": "There is no silicon channel, gate metal or fixed charge, and the layer was put at the interface by hand. The potentials have no explicit long-range electrostatics. PET-MAD's energies favour large dipoles more than r²SCAN's do, so it probably exaggerates differences between layers. The slab's free faces can set its gap. The melt's height is fixed by an assumed volume for each oxide, which the added thickness mostly repeats.", "note": "This is one small glass. Its step scatters from glass to glass by 0.6 to 1.2 V, depending on the layer, so only the mean of many is a prediction. A state's shares are as the DFT code divides it among the atoms, and another division would give other shares.", "zero_of_the_shifts": "The blank only adds HfO₂ to HfO₂, which should shift nothing, yet its vacuum step lies 0.21 ± 0.05 V from that of the stack with no layer, for an unknown cause. So the zero of these shifts is unsure by about that much, and those from the blank were mostly more negative than the measured ones.", "threshold_shift_of_all_cells_V": {"mean": -0.224, "standard_error": 0.067, "cells": 128, "mean_from_the_stack_with_no_layer": -0.011}, "r2SCAN": {"vacuum_step_hafnia_less_silica_eV": -1.956, "slab_gap_eV": 2.736, "highest_filled_state_shares": {"Si": 0.04, "O": 0.94, "Hf": 0.0, "Nb": 0.0, "Ca": 0.01}, "lowest_empty_state_shares": {"Si": 0.01, "O": 0.32, "Hf": 0.04, "Nb": 0.63, "Ca": 0.0}, "threshold_shift_V": 1.289, "largest_force_left_eV_per_angstrom": 0.075, "dopants": {"Ca": {"effective_coordination_number": 4.34, "oxygen_bond_angstrom": 2.339, "share_of_its_oxygens_on_Si": 0.7, "share_of_its_oxygens_on_Hf": 0.5}, "Nb": {"effective_coordination_number": 4.68, "oxygen_bond_angstrom": 1.924, "share_of_its_oxygens_on_Si": 0.2, "share_of_its_oxygens_on_Hf": 0.7}}, "Si_O_Si_bridges": 44, "oxygens_on_one_Si": 8, "O_O_bonds": 0}, "structure_from_the_learned_potentials": {"cell_angstrom": [10.5, 10.5, 28.0], "elements": "Si O Si O O O O O O Si O O Si O O O Si O O O Si O O O Si O O O O O Si O Si Si Si Si Si Si O O O O O Si Si O O O Si O O Si O Si Si O O Si O Si O O O O Si O O O O O Si O O O O Hf O O O O Hf O O Hf O Hf Hf O O O O O Hf O Hf O Hf O Hf Hf Hf O Hf O Hf O Hf O Hf O O Hf O O Hf O Hf O O O O O O Hf Hf Hf Hf O O O O Hf O O O O O O O O O Hf O O Nb Ca O Ca O O O O O O Nb", "tags": "11010110011110111000000011111010111100011100100100101001100110111001000112222112122212121111211211121212221122211211221112111221122222221111221211111111111", "positions_angstrom": [[8.034, 2.952, 12.029], [6.973, 2.702, 13.308], [9.562, 9.841, 6.581], [10.392, 9.089, 12.093], [8.583, 8.67, 5.973], [9.418, 2.339, 12.509], [1.209, 1.34, 12.284], [3.155, 3.699, 8.137], [9.185, 4.072, 5.877], [10.486, 1.482, 13.362], [2.439, 0.374, 10.067], [10.313, 0.551, 10.247], [7.954, 7.66, 9.749], [2.905, 9.26, 7.869], [3.727, 5.92, 9.883], [5.352, 3.491, 9.6], [2.381, 9.38, 9.423], [1.441, 1.63, 7.572], [7.373, 2.01, 6.056], [2.531, 6.176, 7.586], [7.741, 3.559, 6.508], [5.068, 5.57, 7.866], [2.299, 7.861, 5.646], [6.284, 1.317, 8.328], [1.205, 1.278, 10.634], [1.333, 2.706, 9.858], [8.704, 9.039, 10.072], [3.114, 4.094, 11.36], [5.546, 7.755, 17.378], [8.574, 0.166, 7.598], [6.087, 6.593, 11.931], [7.752, 3.458, 8.163], [3.463, 7.102, 11.003], [6.711, 2.669, 9.181], [4.708, 3.872, 11.063], [5.292, 2.529, 13.394], [7.122, 0.737, 7.071], [2.515, 6.272, 5.969], [0.587, 4.054, 7.592], [3.424, 8.505, 10.272], [6.487, 10.394, 14.999], [7.51, 2.417, 10.597], [2.121, 0.061, 5.668], [1.067, 1.28, 6.003], [9.597, 5.586, 11.671], [4.037, 5.784, 5.492], [10.129, 0.573, 5.669], [0.895, 8.773, 9.651], [3.575, 5.255, 8.421], [0.416, 9.106, 7.093], [5.722, 4.988, 11.695], [7.108, 8.424, 6.672], [8.355, 4.546, 12.01], [5.492, 5.781, 6.306], [1.964, 9.177, 6.543], [6.615, 7.299, 10.567], [4.609, 7.217, 12.13], [1.657, 3.068, 8.308], [7.347, 8.009, 8.232], [1.902, 4.972, 11.996], [9.04, 6.519, 10.415], [6.373, 9.893, 6.513], [2.154, 6.582, 11.785], [0.447, 4.759, 11.268], [10.203, 9.44, 10.578], [0.985, 2.749, 5.294], [1.237, 5.369, 5.421], [4.904, 2.47, 11.85], [6.233, 7.219, 6.04], [6.572, 4.59, 5.98], [0.334, 4.105, 5.991], [7.069, 6.806, 13.173], [7.928, 1.554, 16.648], [2.341, 8.203, 20.885], [0.578, 3.269, 22.701], [4.09, 7.089, 21.172], [5.835, 5.683, 20.686], [0.791, 1.216, 18.907], [3.974, 1.71, 19.108], [7.594, 0.462, 22.637], [6.246, 9.083, 18.728], [4.086, 3.273, 22.699], [0.584, 0.46, 22.643], [4.084, 1.838, 21.174], [0.828, 4.76, 18.896], [0.59, 7.086, 21.179], [9.618, 4.986, 17.882], [7.582, 3.272, 22.696], [7.504, 1.988, 19.126], [10.054, 5.096, 15.912], [9.431, 0.329, 13.988], [2.727, 0.872, 16.776], [9.332, 4.422, 22.274], [4.062, 9.177, 18.877], [5.715, 2.242, 18.204], [2.328, 0.426, 20.689], [9.168, 1.072, 18.406], [4.546, 1.262, 14.06], [1.035, 2.074, 16.632], [2.332, 4.421, 22.274], [2.617, 0.075, 18.626], [5.834, 2.954, 20.879], [10.313, 8.562, 16.932], [4.082, 5.713, 22.64], [0.58, 1.836, 21.172], [4.096, 8.521, 22.7], [6.048, 5.86, 18.24], [9.95, 2.895, 17.554], [5.835, 4.423, 22.268], [7.589, 8.522, 22.698], [5.84, 8.206, 20.877], [3.471, 7.788, 17.194], [9.962, 6.99, 17.987], [9.333, 5.682, 20.693], [2.707, 4.545, 18.903], [3.931, 9.215, 15.77], [9.343, 9.674, 22.27], [9.343, 8.204, 20.885], [9.987, 6.223, 13.145], [10.183, 0.229, 16.744], [5.604, 0.266, 17.511], [0.594, 8.519, 22.706], [7.642, 4.731, 18.063], [4.133, 4.303, 15.987], [0.894, 5.964, 14.825], [7.585, 1.838, 21.168], [5.843, 9.671, 22.269], [7.242, 7.292, 19.126], [3.74, 6.364, 18.752], [5.837, 0.429, 20.686], [7.581, 5.714, 22.646], [7.59, 7.089, 21.173], [4.086, 0.462, 22.642], [2.331, 2.95, 20.889], [9.338, 0.429, 20.682], [2.326, 5.678, 20.69], [8.587, 8.815, 15.791], [8.09, 9.841, 18.336], [4.768, 4.114, 18.258], [0.529, 7.866, 15.243], [0.584, 5.711, 22.651], [2.341, 9.672, 22.274], [2.398, 3.618, 17.029], [9.332, 2.956, 20.88], [4.74, 0.366, 15.748], [9.107, 8.253, 13.546], [4.859, 3.91, 14.15], [7.101, 5.004, 14.439], [1.741, 8.851, 17.754], [0.616, 2.123, 14.712], [2.803, 6.142, 16.031], [1.857, 4.72, 13.59], [5.033, 2.426, 16.323], [5.709, 5.434, 16.222], [8.276, 0.156, 15.519]]}, "structure_after_r2SCAN": {"cell_angstrom": [10.5, 10.5, 28.0], "elements": "Si O Si O O O O O O Si O O Si O O O Si O O O Si O O O Si O O O O O Si O Si Si Si Si Si Si O O O O O Si Si O O O Si O O Si O Si Si O O Si O Si O O O O Si O O O O O Si O O O O Hf O O O O Hf O O Hf O Hf Hf O O O O O Hf O Hf O Hf O Hf Hf Hf O Hf O Hf O Hf O Hf O O Hf O O Hf O Hf O O O O O O Hf Hf Hf Hf O O O O Hf O O O O O O O O O Hf O O Nb Ca O Ca O O O O O O Nb", "tags": "11010110011110111000000011111010111100011100100100101001100110111001000112222112122212121111211211121212221122211211221112111221122222221111221211111111111", "positions_angstrom": [[8.026, 2.893, 11.972], [6.952, 2.619, 13.231], [9.562, 9.841, 6.581], [10.459, 9.091, 12.071], [8.583, 8.67, 5.973], [9.422, 2.32, 12.454], [1.195, 1.292, 12.235], [3.155, 3.699, 8.137], [9.185, 4.072, 5.877], [10.455, 1.408, 13.292], [2.427, 0.344, 10.041], [10.302, 0.514, 10.193], [7.932, 7.63, 9.735], [2.905, 9.26, 7.869], [3.73, 5.912, 9.884], [5.37, 3.52, 9.552], [2.374, 9.348, 9.416], [1.441, 1.63, 7.572], [7.373, 2.01, 6.056], [2.531, 6.176, 7.586], [7.741, 3.559, 6.508], [5.068, 5.57, 7.866], [2.299, 7.861, 5.646], [6.284, 1.317, 8.328], [1.191, 1.245, 10.592], [1.32, 2.683, 9.844], [8.696, 8.985, 10.126], [3.102, 4.043, 11.287], [5.522, 7.64, 17.216], [8.574, 0.166, 7.598], [6.062, 6.559, 11.904], [7.752, 3.458, 8.163], [3.442, 7.073, 11.017], [6.707, 2.666, 9.158], [4.7, 3.847, 11.011], [5.275, 2.418, 13.27], [7.122, 0.737, 7.071], [2.515, 6.272, 5.969], [0.587, 4.054, 7.592], [3.396, 8.478, 10.293], [6.453, 10.284, 14.891], [7.504, 2.355, 10.552], [2.121, 0.061, 5.668], [1.067, 1.28, 6.003], [9.573, 5.521, 11.577], [4.037, 5.784, 5.492], [10.129, 0.573, 5.669], [0.886, 8.733, 9.62], [3.575, 5.255, 8.421], [0.416, 9.106, 7.093], [5.695, 4.954, 11.688], [7.108, 8.424, 6.672], [8.331, 4.49, 11.938], [5.492, 5.781, 6.306], [1.964, 9.177, 6.543], [6.589, 7.262, 10.542], [4.594, 7.19, 12.14], [1.657, 3.068, 8.308], [7.347, 8.009, 8.232], [1.873, 4.897, 11.922], [9.007, 6.458, 10.336], [6.373, 9.893, 6.513], [2.146, 6.514, 11.792], [0.432, 4.727, 11.155], [10.213, 9.408, 10.557], [0.985, 2.749, 5.294], [1.237, 5.369, 5.421], [4.902, 2.405, 11.725], [6.233, 7.219, 6.04], [6.572, 4.59, 5.98], [0.334, 4.105, 5.991], [7.068, 6.754, 13.126], [7.877, 1.477, 16.534], [2.323, 8.058, 20.728], [0.56, 3.125, 22.543], [4.072, 6.944, 21.015], [5.818, 5.538, 20.529], [0.793, 1.082, 18.738], [3.962, 1.581, 18.956], [7.576, 0.318, 22.48], [6.211, 8.956, 18.565], [4.068, 3.129, 22.542], [0.567, 0.316, 22.486], [4.066, 1.694, 21.017], [0.827, 4.737, 18.697], [0.572, 6.942, 21.022], [9.587, 4.891, 17.713], [7.564, 3.127, 22.539], [7.47, 1.868, 18.986], [9.968, 4.999, 15.745], [9.361, 0.278, 13.886], [2.722, 0.746, 16.618], [9.314, 4.277, 22.116], [4.044, 9.039, 18.74], [5.697, 2.122, 18.028], [2.31, 0.281, 20.532], [9.137, 0.973, 18.269], [4.542, 1.124, 13.9], [1.021, 1.954, 16.547], [2.314, 4.276, 22.117], [2.621, -0.052, 18.473], [5.816, 2.809, 20.722], [10.286, 8.462, 16.779], [4.065, 5.568, 22.483], [0.562, 1.691, 21.014], [4.078, 8.377, 22.543], [6.017, 5.743, 18.078], [9.935, 2.801, 17.469], [5.817, 4.278, 22.111], [7.572, 8.377, 22.541], [5.823, 8.061, 20.72], [3.442, 7.674, 17.036], [9.922, 6.898, 17.842], [9.315, 5.537, 20.536], [2.692, 4.457, 18.727], [3.896, 9.078, 15.603], [9.325, 9.53, 22.112], [9.326, 8.059, 20.728], [9.965, 6.159, 13.042], [10.129, 0.128, 16.616], [5.551, 0.145, 17.356], [0.577, 8.374, 22.549], [7.613, 4.624, 17.9], [4.094, 4.186, 15.815], [0.847, 5.872, 14.704], [7.567, 1.693, 21.01], [5.825, 9.526, 22.112], [7.212, 7.169, 18.972], [3.74, 6.259, 18.618], [5.82, 0.284, 20.529], [7.563, 5.57, 22.489], [7.572, 6.944, 21.016], [4.069, 0.318, 22.485], [2.313, 2.805, 20.731], [9.321, 0.284, 20.525], [2.308, 5.533, 20.533], [8.57, 8.702, 15.647], [8.047, 9.739, 18.154], [4.755, 3.989, 18.117], [0.523, 7.778, 15.107], [0.566, 5.566, 22.494], [2.324, 9.527, 22.117], [2.382, 3.483, 16.888], [9.314, 2.812, 20.723], [4.67, 0.246, 15.596], [9.087, 8.196, 13.418], [4.786, 3.784, 14.004], [7.122, 4.92, 14.338], [1.734, 8.744, 17.591], [0.587, 2.028, 14.644], [2.755, 6.016, 15.92], [1.794, 4.584, 13.502], [4.997, 2.308, 16.159], [5.666, 5.307, 16.067], [8.225, 0.055, 15.426]]}, "run_times": ["melt and quench of 2 cells with the learned potential PET-MAD, 64 runs (155 atoms): 2,238 to 5,243 s each on 4 vCPUs (AMD EPYC, Intel Xeon).", "r²SCAN relaxation, 128 runs (155 atoms): 98 to 640 s each on 16 vCPUs (AMD EPYC, Intel Xeon).", "HSE06 single point, 4 runs (155 atoms): 400 to 647 s each on 16 vCPUs (AMD EPYC)."]}